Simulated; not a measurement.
{"formula": "Fe2AlGe", "space_group": "P4/mmm", "property": "surface energy and work function", "of": {"face": "(0 0 1)", "termination": "half a plane of AlGe, with 2 Fe at 1.50 Å beneath it as cut"}, "method": {"name": "r²SCAN on a slab", "program": "dft", "known_error": "In our r²SCAN tests on four faces of Fe and Ni, work functions were 0.25 to 1.0 eV too low, and Fe's mean surface energy matched measurement; other magnets' are untested."}, "notes": ["The slab was started in the crystal's magnetic order, and no other was tried at the face.", "The surface stress is rough: in our test on one face of a metal, it went from 0.8 to 1.9 N/m with the mesh and the thickness.", "The moments are sizes, for each element's outermost atoms, however deep those lie. Each is within a sphere whose radius is about 0.4 of its atom's shortest bond, so a change in that bond at the face changes the value by that alone.", "The cut leaves half of one plane on each side, and a face that ends in a whole plane can have very different values.", "The cut breaks 24.5 Fe–Al (2.52 Å), 24.5 Fe–Ge (2.52 Å) and 12.3 Al–Ge (2.86 Å) bonds per nm², for the two new faces together.", "The slab is bare and stoichiometric. A learned potential (PET-OMat) chose its cut and starting positions, from which r²SCAN relaxed it. A reconstruction may have been missed, and no other thickness was tried.", "The remaining notes are on the crystal's structure and ground state.", "r²SCAN puts the magnetic metals Cr, Fe and Co too low in energy beside many of their compounds, so one that has been made can seem unstable, most of all where that element is among its competing phases.", "r²SCAN can give a metal moments that are too large, or that the real one lacks, and can choose the wrong order."], "caution": "Some of these results are doubtful; see the notes after them.", "structure": {"cell": {"a": 4.04, "c": 3.002}, "sites": [["Fe", "2e", 0, 0.5, 0.5], ["Al", "1a", 0, 0, 0], ["Ge", "1c", 0.5, 0.5, 0]], "relaxed_in": "r²SCAN", "starting_structure": "a calculated one from the Alexandria database", "slab": {"atoms": 32, "thickness_A": 12.0, "surface_cell": {"a": 4.04, "b": 8.08, "gamma": 90.0}}}, "values": {"surface_energy_J_per_m2": 1.74, "work_function_eV": 4.29, "tensile_surface_stress_averaged_over_directions_N_per_m": 1.8, "outer_atoms_move_out_from_slab_middle_A": {"Al": -0.19, "Ge": -0.03}, "moment_within_spheres_of_topmost_atoms_μB": {"Fe": {"least": 2, "greatest": 2.87}}, "their_moment_within_spheres_in_the_crystal_μB": {"Fe": 1.91}}, "ground_state": {"method": "r²SCAN", "program": "dft", "energy_above_hull_meV_per_atom": 175, "magnetic_order": "antiferromagnetic", "kind_of_order_is_decided_in_this_method": false}, "notes_on_the_results": {"notes": ["Those differ slightly, which adds to the error of any difference between the runs, and can by itself fail a check.", "Another cut of this face gives 1.89 J/m², as the mean of its two sides.", "Another cut of this face gives 1.8 J/m².", "The remaining notes are on the crystal's structure and ground state.", "The magnetic order is undecided, since a last start reached a state below the one that is given, and no other orders were tried there.", "Relaxed from the opposed order's symmetrised structure and larger moments, the crystal reaches a state with parallel spins that lies 33 meV per Fe below the state that is given."]}, "run_times": {"this_property": ["The learned potential PET-OMat, first guess at the structure, which DFT may not use (4 atoms): 8 s on 4 vCPUs (AMD EPYC).", "The learned potential PET-OMat, screening and relaxations of candidate slabs, 3 runs (at most 96 atoms): from 19 s (1 face) to 2.3 min (13 faces) on 16 vCPUs (AMD EPYC), summing to 3.2 min.", "r²SCAN relaxation in a fixed cell, 4 runs (spin-polarised, cell with vacuum): from 35 s (12 atoms, 108 k-points, 6 steps) to 3.2 min (24 atoms, 64 k-points, 13 steps) on 16 vCPUs (AMD EPYC), summing to 6.7 min.", "r²SCAN single point, 8 runs (spin-polarised): from 14 s (4 atoms, 4,284 k-points) to 5.1 min (24 atoms, 121 k-points, cell with vacuum) on 16 vCPUs, summing to 11 min.", "r²SCAN relaxation in a fixed cell (16 atoms, 81 k-points, spin-polarised, cell with vacuum, 6 steps): 3.4 min on 16 vCPUs (AMD EPYC).", "r²SCAN single point (16 atoms, 196 k-points, spin-polarised, cell with vacuum): 2.4 min on 16 vCPUs (AMD EPYC).", "Together these used 7.0 vCPU-hours.", "These runs were for 5 cuts of its faces together."]}}